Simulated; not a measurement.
{"formula": "RbAg4Br7", "space_group": "Immm", "property": "optical response and colour of a metal", "method": {"name": "r²SCAN+rVV10", "program": "dft", "known_error": "In our tests on 21 metals, its reflectance near 633 nm missed the measured one by 4 percentage points in the median, but by 19 to 28 in copper, TiN and AuAl₂, and in an earlier test by 38 in VN."}, "notes": ["The spectrum is that of independent particles, without local fields or spin–orbit coupling. The free electrons' damping isn't calculated, but taken as 0.1 eV. The transitions between bands are smeared by 0.1 eV, and their lifetimes, which would smooth peaks and dips, are left out.", "A reflectance is a flat surface's at normal incidence, and the colour is that of its mirror reflection in daylight. They and ε are means over polarisations. The film is free-standing and has that mean ε, and the sunlight is AM1.5G. The sphere is far smaller than the wavelength, and a value for a range is a mean over photon energy. The dip is the lowest clear local minimum from 390 to 750 nm, and its place is only rough.", "r²SCAN+rVV10 puts the filled d bands of Ag too high, so any transitions from them begin too low, in a true metal by some tenths of an eV.", "The lowest plasmon is taken as the first energy at which ε₁ rises through zero with an ε₂ under 2, or under 5 if that zero is sharp. The strongest peak of energy loss can lie far higher."], "caution": "Some of these results are doubtful; see the notes after them.", "values": {"unscreened_plasma_energy_of_free_electrons_eV": 2.48, "least_unscreened_plasma_energy_over_polarisations_eV": 0.37, "polarisation_of_plasmon_and_onset": "along a", "lowest_plasmon_eV": 1.9, "interband_onset_eV": null, "width_of_clear_window_above_plasmon_eV": 2.19, "reflectance_percent": {"450 nm": 6, "550 nm": 0, "633 nm": 15, "650 nm": 20}, "permittivity_at_633_nm": {"ε1": 0.1, "ε2": 0.98}, "dip_in_reflectance": {"wavelength_nm": 550, "reflectance_percent": 0}, "interband_ε2": {"0.5 eV": 13, "0.75 eV": 4.3, "1 eV": 9.2, "1.25 eV": 7.8, "1.5 eV": 1.2, "2 eV": 0.84, "3 eV": 0.17, "5 eV": 2.6}, "colour_CIELAB": {"L*": 24, "a*": 39, "b*": -6, "C*": 40}, "sunlight_absorbed_by_an_opaque_piece_percent": 61, "daylight_through_a_10_nm_film_percent": 96, "width_of_hyperbolic_range_eV": 0.35, "absorption_of_a_small_sphere_in_water_um2_per_um3": {"400 to 700 nm": 5.8, "700 to 1350 nm": 35}, "mean_interband_ε2_from_800_to_2500_nm": 6.1}, "structure": {"cell": {"a": 5.519, "b": 5.551, "c": 21.403}, "sites": [["Rb", "2a", 0, 0, 0], ["Ag", "4i", 0, 0, 0.3785], ["Ag", "4j", 0.5, 0, 0.2492], ["Br", "2c", 0.5, 0.5, 0], ["Br", "4i", 0, 0, 0.252], ["Br", "4j", 0.5, 0, 0.1172], ["Br", "4j", 0.5, 0, 0.3819]], "relaxed_in": "r²SCAN+rVV10", "starting_structure": "a calculated one from the Alexandria database"}, "ground_state": {"method": "r²SCAN+rVV10", "program": "dft", "energy_above_hull_meV_per_atom": 10, "magnetic_order": "none"}, "notes_on_the_results": {"notes": ["The free electrons' plasma energy is 2.48 eV (3.1 along a, 3.0 along b and 0.4 along c). The plasmon is given for light polarised along a, where the crystal conducts best. With the transitions between bands, the lowest plasmon lies at 1.90 eV, where that polarisation's ε₁ rises through zero and ε₂, with the free electrons' part, is 1.1. By axis, the lowest plasmons are: 1.90 eV along a, 1.82 eV along b and 1.97 eV along c.", "Up to 8 eV, the mean ε₂ of the transitions between bands has local peaks of 9.0 at 1.0 eV and 4.5 at 5.8 eV. For light polarised along a, the ε₂ of the transitions between bands is already over 1 at 0.3 eV, the lowest energy that is looked at, so no onset is given. But it falls under 1 higher up. Counting only energies below 5 eV, it stays there longest from 1.88 eV, and that stretch ends at 4.09 eV. It stays under 1 from the plasmon up to 4.09 eV, which is a clear window of 2.19 eV.", "At 633 nm, depending on the polarisation, it reflects 14% along a, 12% along b and 19% along c, a contrast of 7 points.", "Between 0.5 and 5 eV, a small sphere of it in water absorbs with its most prominent peak at 1.32 eV, where its cross-section for each volume is 85 μm² per μm³ and ε is −3.6 + 1.1i for the polarisation that absorbs most. The sphere's plasmon needs ε₁ near −3.5 and a small ε₂.", "From 0.50 eV to 0.85 eV the crystal is hyperbolic: ε₁ is negative for one polarisation and positive for another, and in both larger in size than ε₂. The loss matters least at 0.64 eV, where ε is −32 + 7.0i along a, −30 + 6.0i along b and 15 + 6.7i along c. Its lower end is set by the positive ε₁, and just beyond it ε is 10 + 11i along c. Its upper end is set by the positive ε₁, and just beyond it ε is 17 + 17i along c.", "Along the direction that has next to no free electrons, ε₁ is negative near 1.4 eV, just above a strong transition between bands. Local fields would move that resonance up, and its lifetime, which the smearing here gives no far tail, would weaken it. So a contrast, a colour or a hyperbolic range that rests on it is unreliable.", "The remaining notes are on the crystal's structure and ground state.", "The crystal's structure is within 0.1 Å of space group I4/mmm.", "The crystal's relaxation began in space group Imm2 with 12 atoms in the primitive cell, and ended within 0.03 Å of the higher symmetry of space group Immm.", "By the formula's charges, there are holes on its Ag or its anions, which r²SCAN+rVV10 may spread too far. So the real crystal may have moments or a gap, as most other salts with such holes do in our calculations."]}, "run_times": {"this_property": ["r²SCAN+rVV10 single point with independent-particle optics (12 atoms, 240 k-points, 120-point k-mesh for the optics, 158 bands, k·p interpolation between the k-points): 40 s on 16 vCPUs (Intel Xeon)."]}}